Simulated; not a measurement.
{"formula": "Cu2Br3", "space_group": "Cc", "property": "relaxed structure and formation energy", "method": {"name": "r²SCAN+rVV10", "program": "dft"}, "notes": ["A learned potential took the relaxation's first steps, and DFT finished it. No distortion of lower symmetry was looked for, except any that an order of spins or orbitals brings, so the crystal may be unstable against one.", "The hull is built from a list of measured and predicted phases of these elements, in the same method. Most of those were relaxed by a learned potential and then loosely by DFT, which in a few left the potential's cell as it was.", "In our tests the cohesive energies of 22 transition metals missed by 0.4 eV per atom on average, and a compound carries its elements' errors in proportion.", "The states at the Fermi level are averaged over about 0.1 eV.", "A label such as Cu1 counts that element's sites, in the structure's order.", "The formation energy is relative to fcc Cu and solid Br₂.", "r²SCAN binds monovalent Cu in halides too weakly against divalent Cu and the metal, by 0.3 to 0.5 eV for each Cu atom in our tests against measurement. So it makes the real CuCl, CuBr and CuI unstable, and halides with less Cu too stable."], "caution": "Some of these results are doubtful; see the notes after them.", "values": {"formation_energy_eV_per_atom": -0.389, "energy_above_hull_meV_per_atom": 21, "cohesive_energy_eV_per_atom": 2.93, "band_gap_eV": 0.0, "states_at_fermi_level_per_eV_per_atom": 0.97, "unenhanced_sommerfeld_coefficient_mJ_per_K2_per_mol_of_atoms": 2.28, "density_g_per_cm3": 5.03, "volume_Å3_per_atom": 24.23, "magnetic_order": "none", "dimensions_of_bonding": 3, "is_polar": true, "nearest_neighbours_Å": {"Cu–Br": 2.34}, "neighbours": {"Cu1": "4 Br (1 at 2.34, 2 at 2.41 and 1 at 2.42 Å) [CuBr₄ tetrahedron, angles 105 to 115°]", "Cu2": "4 Br (1 at 2.35, 2 at 2.41 and 1 at 2.42 Å) [CuBr₄ tetrahedron]", "Br1": "3 Cu (2 at 2.41 and 1 at 2.42 Å)", "Br2": "2 Cu at 2.34 and 2.35 Å (105° apart)", "Br3": "3 Cu (2 at 2.41 and 1 at 2.42 Å)"}, "shortest_distances_of_other_pairs_Å": {"Cu–Cu": 3.73}, "lowest_mixture_of_other_formulas": [{"formula": "Cu3Br4", "space_group": "P-43m", "share_of_atoms": 0.7, "formation_energy_eV_per_atom": -0.405, "structure_is_from": "OQMD"}, {"formula": "CuBr2", "space_group": "C2/m", "share_of_atoms": 0.3, "formation_energy_eV_per_atom": -0.422, "structure_is_from": "the Materials Project"}], "energy_above_that_mixture_meV_per_atom": 21}, "structure": {"cell": {"a": 6.673, "b": 11.562, "c": 6.641, "beta": 108.92}, "sites": [["Cu", "4a", 0, 0.0848, 0], ["Cu", "4a", 0.0172, 0.2533, 0.5005], ["Br", "4a", 0.1507, 0.0819, 0.3818], ["Br", "4a", 0.1295, 0.4215, 0.37], ["Br", "4a", 0.135, 0.2567, 0.8838]], "relaxed_in": "r²SCAN+rVV10", "before_relaxation": {"source": "a calculated one from the Alexandria database", "space_group": "Cc", "cell": {"a": 6.895, "b": 12.015, "c": 6.812, "beta": 108.94}, "sites": [["Cu", "4a", 0, 0.0837, 0], ["Cu", "4a", 0.0219, 0.252, 0.506], ["Br", "4a", 0.1364, 0.0813, 0.379], ["Br", "4a", 0.1364, 0.4134, 0.3754], ["Br", "4a", 0.144, 0.2478, 0.8841]]}}, "notes_on_the_results": {"notes": ["Through its 4 Br, each Cu shares corners with 7 Cu (Cu–Br–Cu 105 to 109°).", "Another structure of this formula, one from OQMD in space group Imm2, lies 1 meV per atom above the crystal, which counts as a tie, and has nearly the same volume.", "No lower state came from starting with parallel or opposed spins.", "By the formula's charges, there are holes on its Cu or its anions, which r²SCAN+rVV10 may spread too far. So the real crystal may have moments or a gap, as most other salts with such holes do in our calculations."], "on_the_method": {"known_error": "On compounds with a large volume per atom in our tests, it missed measured formation enthalpies by 0.06 eV per atom and volumes by 1.7% on average. Its competing phases and elements may have used any of our builds. Put on one zero, their energies agreed within 0.13 meV per atom in nine of ten, but about one magnetic run in fifty ended in another state."}}, "run_times": {"relaxation_and_ground_state": ["The learned potential PET-MAD, first guess at the structure, which DFT may not use (10 atoms): 16 s on 4 vCPUs (AMD EPYC).", "r²SCAN+rVV10 single point, 3 runs (10 atoms): from 10 s (96 k-points, light settings) to 20 s (36 k-points, spin-polarised) on 4 vCPUs (Intel Xeon), summing to 41 s.", "r²SCAN+rVV10 single point, 14 runs: from 11 s (10 atoms, 100 k-points, spin-polarised, light settings) to 36 s (20 atoms, 48 k-points, spin-polarised, light settings) on 16 vCPUs (Intel Xeon), summing to 4.6 min.", "r²SCAN+rVV10 relaxation (10 atoms, 180 k-points, 5 steps): 24 s on 16 vCPUs (Intel Xeon).", "r²SCAN+rVV10 single point with band energies (10 atoms, 192 k-points, bands at 269 k-points): 56 s on 16 vCPUs (Intel Xeon).", "Together these used 99 vCPU-minutes."]}}